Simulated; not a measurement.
{"formula": "CePt", "space_group": "Cmcm", "property": "relaxed structure and ground state", "method": {"name": "revPBE", "program": "dft", "in_general": "The crystal is relaxed with density functional theory in a plane-wave PAW code, using revPBE, a GGA functional, with spin. DFT starts from a learned potential's guess (PET-MAD or PET-OMat) where that lies near the starting structure, and from the starting structure too where the guess goes far. A few collinear magnetic orders are tried wherever a moment survives, and the relaxation keeps the starting symmetry unless such an order lowers it. All this is at 0 K, for perfectly ordered crystals, without zero-point energy, spin–orbit coupling, a Hubbard U or long-range dispersion forces."}, "notes": ["Ce's 4f electrons are in the valence. Functionals often place such levels poorly, and we haven't tested revPBE on them."], "caution": "Some of these results are doubtful; see the notes after them.", "values": {"volume_Å3_per_atom": 24.16, "density_g_per_cm3": 11.52, "formation_energy_eV_per_atom": -1.092, "band_gap_eV": 0.0, "magnetic_order": "ferromagnetic", "net_spin_moment_μB_per_formula_unit": 0.67, "largest_atomic_spin_moment_μB": 0.59}, "structure": {"cell": {"a": 3.887, "b": 11.212, "c": 4.436}, "sites": [["Ce", "4c", 0, 0.1367, 0.25], ["Pt", "4c", 0, 0.4057, 0.25]], "relaxed_in": "revPBE", "starting_structure": "a measured one from the Crystallography Open Database", "before_relaxation": {"space_group": "Cmcm", "cell": {"a": 3.884, "b": 10.845, "c": 4.516}, "sites": [["Ce", "4c", 0, 0.1362, 0.25], ["Pt", "4c", 0, 0.414, 0.25]]}}, "measured": ["Measured at an unlisted temperature: a = 3.884 Å, b = 10.845 Å and c = 4.516 Å (Blanco et al., Journal of Magnetism and Magnetic Materials 108, 51, 1992; COD 1539783). The relaxed volume is 1.6% larger. In the measured cell, the relaxed fractional coordinates put every atom within 0.09 Å of its measured place. One Pt atom's 2 nearest Pt in the measured crystal lie at a mean of 2.93 Å, and in the relaxed one the same atoms lie at a mean of 3.06 Å. Either the calculation or the measurement may be at fault, since published coordinates are often much less sure than the cell."], "notes_on_the_results": {"notes": ["Relaxed CePt: space group Cmcm, 4 atoms in the primitive cell, 24.16 Å³ per atom, 11.52 g/cm³", "Neighbours: Ce has 7 Pt (4 at 2.99, 1 at 3.02 and 2 at 3.24 Å) and 8 Ce (2 at 3.78 and 6 at 3.89 Å). Pt has 7 Ce (4 at 2.99, 1 at 3.02 and 2 at 3.24 Å) and 2 Pt at 3.06 Å.", "Formation energy: −1.092 eV per atom, from fcc Ce (space group Fm-3m) and fcc Pt (space group Fm-3m).", "Magnetism: undecided, since the lowest states are too close to rank with confidence. One has opposed spins and no net moment, and the results here are for another, which is ferromagnetic, with a net moment of 0.67 μB per formula unit (μ₀M = 0.161 T). The moments within atomic spheres, whose radii are about 0.4 of each atom's shortest bond and so grow with it, are Ce 0.59 μB.", "This is the lowest state found from 11 collinear starts. On the structure relaxed from parallel spins, rougher runs with fewer k-points give the states these energies in meV per Ce, by the share of Ce–Ce pairs that are opposed: parallel, 0; all at 3.78 Å, none at 3.89 Å and all at 5.94 Å, +2.7; half at 3.78 Å, 1/3 at 3.89 Å and all at 5.94 Å, +6.9; half at 3.78 Å, 1/3 at 3.89 Å and none at 5.94 Å, +6.9. With the full k-points, and relaxed only where that promised a gain, the best other state lies 3.8 meV per Ce higher. The list leaves out further states, from +7.9 up.", "Band gap (revPBE): none, so it is a metal. The density of states at the Fermi level, averaged over about 0.1 eV, is 2.98 per eV per atom. Its spin polarisation is 62%, in favour of the majority spin."]}, "run_times": {"this_calculation": ["revPBE single point, 11 runs: from 5 s (4 atoms, 320 k-points, light settings) to 2.1 min (8 atoms, 160 k-points, spin-polarised, light settings) on 4 vCPUs, summing to 9.8 min.", "revPBE single point, 3 runs (spin-polarised): from 35 s (8 atoms, 192 k-points, light settings) to 63 s (16 atoms, 96 k-points, light settings) on 16 vCPUs, summing to 2.5 min.", "revPBE relaxation (4 atoms, 400 k-points, spin-polarised, 6 steps): 91 s on 4 vCPUs (AMD EPYC).", "revPBE relaxation (4 atoms, 2,160 k-points, spin-polarised, 7 steps): 2.1 min on 16 vCPUs (AMD EPYC).", "revPBE single point with band energies, 2 runs (4 atoms, 2,160 k-points, bands at 358 k-points, spin-polarised): 47 to 87 s each on 16 vCPUs (AMD EPYC).", "Together these used 2.6 vCPU-hours."]}}